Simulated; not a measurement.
{"formula": "PdF2", "space_group": "P2_1/c", "property": "one free layer's structure and bands, and the energy to peel it off the crystal", "method": {"name": "r²SCAN+rVV10, with HSE06 for the gap that is marked so", "program": "dft", "known_error": "In our tests its exfoliation energies lay within the wide scatter of measurements for three crystals and 35% under the one measurement for a fourth, the gaps of 11 monolayers were on average a fifth narrower than tunnelling spectra give on a substrate (which itself narrows them), and the ionisation energies of three dichalcogenides were within 0.15 eV of the usual values on a substrate, so that with the narrow gaps their affinities came out 0.4 to 0.6 eV too large, while wide-gap BN's ionisation energy was 1.5 eV too small. Those tests were all without HSE06."}, "notes": ["The layer's values leave out spin–orbit coupling.", "The shortest contact between the crystal's layers is F–F.", "The layer was relaxed with about 14 Å of vacuum between its images, keeping its symmetry, and wasn't tested for distortions or unstable vibrations. Its cell is converged to about 0.3% by its stress, with any steps made between relaxations in fixed cells.", "The space group and the ground state are the bulk crystal's, as are the sizes of the errors in the later notes, though their warnings about the method hold for the layer too."], "caution": "Some of these results are doubtful; see the notes after them.", "values": {"exfoliation_energy_meV_per_Å2": 22.6, "exfoliation_energy_meV_per_atom": 85, "exfoliation_energy_from_a_better_stacking_meV_per_Å2": 25.1, "layer_band_gap_eV": 1.3, "layer_gap_is_direct": true, "layer_valence_top_at": "Γ", "layer_conduction_bottom_at": "Γ", "layer_band_gap_hse06_eV": 3.08, "layer_ionisation_energy_eV": 7.05, "layer_electron_affinity_eV": 5.75, "layer_magnetic_order": "none", "layer_thickness_between_outermost_nuclei_Å": 1.81, "layer_strain_when_freed_percent": {"least": -1.7, "greatest": -0.7}, "layer_spacing_in_the_crystal_Å": 3.69, "shortest_contact_between_layers_Å": 2.76}, "structure": {"free_layer": {"layer_group_in_its_standard_setting": "p2_1/b11", "cell": {"a": 4.111, "b": 5.378, "gamma": 90.0}, "columns": ["element", "x", "y", "height_Å"], "atoms": [["Pd", 0.0, 0.0, 0.0], ["Pd", 0.5, 0.5, 0.0], ["F", 0.1571, 0.3045, -0.904], ["F", 0.3429, 0.8045, -0.904], ["F", 0.6571, 0.1955, 0.904], ["F", 0.8429, 0.6955, 0.904]], "relaxed_in": "r²SCAN+rVV10"}, "bulk_crystal": {"cell": {"a": 4.105, "b": 4.184, "c": 5.414, "beta": 115.95}, "sites": [["Pd", "2a", 0, 0, 0], ["F", "4e", 0.2444, 0.1664, 0.7803]], "relaxed_in": "r²SCAN+rVV10", "starting_structure": "a calculated one from the Alexandria database"}}, "ground_state": {"method": "r²SCAN+rVV10", "program": "dft", "energy_above_hull_meV_per_atom": 77, "magnetic_order": "none"}, "notes_on_the_results": {"notes": ["By an estimate from runs of rigid layers, the crystal would gain 2.4 meV/Å² by sliding its layers to another stacking.", "Where the edges lie is less sure than the gap, since other valleys may come close.", "In HSE06, by the DFT code, at the same positions and without spin–orbit coupling, the layer's gap is 3.08 eV, direct or nearly so. The crystal's gap in HSE06 is 2.62 eV.", "The remaining notes are on the crystal's structure and ground state.", "The crystal lies 77 meV per atom above another structure of this formula, a measured one (COD 1008246) in space group Pa-3.", "Another structure of this formula, a measured one (COD 2310524) in space group P4_2/mnm, lies 59 meV per atom below the crystal.", "In our tests on compounds of Rh, Ir, Pd, Pt or Au with oxygen or a halogen, so narrow a gap in r²SCAN+rVV10 was typically 45 to 65% narrower than HSE06's, which may itself be too wide."]}, "run_times": {"this_property": ["r²SCAN+rVV10 single point, 9 runs (6 atoms): from 11 s (480 k-points) to 15 s (48 k-points, cell with vacuum) on 4 vCPUs (AMD EPYC), summing to 1.9 min.", "r²SCAN+rVV10 single point (6 atoms, 480 k-points): 6 s on 16 vCPUs (AMD EPYC).", "r²SCAN+rVV10 relaxation in a fixed cell, 4 runs (6 atoms, 48 k-points, cell with vacuum): from 6 s (4 steps) to 9 s (5 steps) on 16 vCPUs (AMD EPYC), summing to 30 s.", "r²SCAN+rVV10 single point with band energies, 2 runs (6 atoms, 30 k-points, cell with vacuum): 11 s (bands at 12 k-points) and 18 s (bands at 50 k-points) on 4 vCPUs (AMD EPYC).", "HSE06 single point with band energies, 2 runs (6 atoms, bands at 2 k-points): 13 s (200 k-points) and 19 s (50 k-points) on 16 vCPUs (AMD EPYC).", "Together these used 27 vCPU-minutes."]}}